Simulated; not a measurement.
{"formula": "Pd2NiGa", "space_group": "Fm-3m", "property": "magnetic ground state among collinear orders", "method": {"name": "r²SCAN", "program": "dft", "known_error": "On metals of V to Ni other than oxides and halides in our tests, it told rightly whether a magnet has a net moment or is an antiferromagnet in 82 of 96, made strong magnets' net moments 14% too large on average, and gave moments to 13 of 22 that have no magnetic order. Its competing phases and elements may have used any of our builds. Put on one zero, their energies agreed within 0.13 meV per atom in nine of ten, but about one magnetic run in fifty ended in another state."}, "notes": ["The moments are spins alone, and a site's is that within a sphere whose radius is about 0.4 of its atom's shortest bond.", "Plain r²SCAN's moments in the antiferromagnetic metals that we tested were about right where the measured ones are large, but 1 to 2 μB too high where those are about 2 μB or less. Plain r²SCAN also gives moments, small or large, to many metals that have no magnetic order."], "caution": "Some of these results are doubtful; see the notes after them.", "structure": {"cell": {"a": 5.993}, "sites": [["Pd", "8c", 0.25, 0.25, 0.25], ["Ni", "4a", 0, 0, 0], ["Ga", "4b", 0.5, 0.5, 0.5]], "relaxed_in": "r²SCAN", "starting_structure": "a calculated one from the Alexandria database"}, "values": {"magnetic_order": "antiferromagnetic", "kind_of_order_is_decided_in_this_method": false, "net_moment_μB_per_formula_unit": 0.0, "site_moments_μB": {"Ni": [0.4, -0.4]}, "list_of_orders": [{"order": "the ground state's order (spins opposed in half of the Ni–Ni pairs at 4.24 Å)", "energy_meV_per_magnetic_atom": -8.1}, {"order": "parallel spins", "energy_meV_per_magnetic_atom": 0}, {"order": "no moments", "energy_meV_per_magnetic_atom": 4.2}]}, "ground_state": {"method": "r²SCAN", "program": "dft", "energy_above_hull_meV_per_atom": 105}, "notes_on_the_results": {"notes": ["By their coarse meshes of k-points, the list's energies can be several meV off.", "The magnetic order is undecided, since the lowest states are too close to rank with confidence. One of them has a net moment of 0.3 μB per formula unit, and the values are for another. Spins are opposed in half of the Ni–Ni pairs at 4.24 Å and in all at 5.99 Å. The spins form alternating (111) layers, 3.5 Å apart. DFT often gives a metal weak moments that the real one lacks, so this one's may not be real.", "This is the lowest state found from four collinear starts. The list's distances and energies, per Ni, are from rougher runs with fewer k-points, on the structure relaxed from parallel spins. With the full k-points, and relaxed only where that promised a gain, this state lies 2.2 meV per Ni below parallel spins. Relaxing this order promised next to no gain, so its structure is the one to which the parallel start relaxed."]}}